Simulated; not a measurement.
{"formula": "Mg2MnSnO6", "space_group": "R3", "property": "Bader charges", "method": {"name": "r²SCAN+U (U = 1.7 eV on Mn), with Bader's analysis of the density", "program": "our DFT code", "known_error": "In our tests on over 100 crystals, our DFT code's and VASP's mean charges of an element differed by 0.01 e in the median, and by about 0.3 e at most, in perchlorates, where our DFT code's match a calculation with all the electrons."}, "notes": ["A Bader charge is not an oxidation state: in a salt it's usually smaller, and in an alloy it also counts how the atoms share the space.", "Our own script averages the atoms' charges, and gives any maximum of the density on a bond between two like atoms of a non-metal or metalloid to those atoms.", "The values leave out spin–orbit coupling.", "The remaining notes are on the crystal's structure and ground state.", "In our tests on oxides, the gap in r²SCAN with a U missed measured ones by 0.5 eV on average, and was about as often too wide as too narrow.", "r²SCAN+U can choose the wrong magnetic order, or give one to a crystal that really has none."], "values": {"mean_charges_e": {"Mg": 1.76, "Mn": 2.04, "Sn": 2.54, "O": -1.35}, "mean_basin_volumes_Å3": {"Mg": 4.6, "Mn": 6.8, "Sn": 10.0, "O": 12.8}}, "structure": {"cell": {"a": 5.111, "c": 13.644}, "sites": [["Mg", "3a", 0, 0, 0], ["Mg", "3a", 0, 0, 0.4959], ["Mn", "3a", 0, 0, 0.7028], ["Sn", "3a", 0, 0, 0.2087], ["O", "9b", 0.0383, 0.3402, 0.7721], ["O", "9b", 0.0465, 0.6753, 0.2769]], "relaxed_in": "r²SCAN+U (U = 1.7 eV on Mn)", "starting_structure": "a calculated one from the Alexandria database"}, "ground_state": {"method": "r²SCAN+U", "program": "our DFT code", "energy_above_hull_meV_per_atom": 63, "magnetic_order": "ferromagnetic"}, "run_times": {"this_property": ["Our DFT code, r²SCAN+U single point with Bader charges (10 atoms, 8×8×8 k-mesh, spin-polarised): 25 s on 16 vCPUs (AMD EPYC)."]}}